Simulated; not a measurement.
{"formula": "Sc2SnP", "space_group": "Cmcm", "property": "orbital make-up of the electronic states", "method": {"name": "r²SCAN, with Löwdin's projections of the states", "program": "our DFT code", "known_error": "In our tests on 61 crystals, our DFT code and VASP agreed within 0.05 eV on a centre and 1 point on a share nine times in ten, but another choice of orbitals often changes a share by 10 to 60% of itself, and typically moves a centre by 0.1 eV, or by 0.3 for an early metal's d and 0.7 for a metal's p."}, "notes": ["Our DFT code projects the states on free atoms' orbitals, made orthogonal by Löwdin's method, and our own script averages over energy, so counts and shares are approximate.", "A shell's centre is the mean energy of the middle 80% of its filled states, over all its element's atoms, and its marks are the means around their 10% and 90% points. Its count includes its share of the bonds, so a formally empty shell has one too.", "Energies are from the Fermi level, and states are counted down to −17 eV. A shell may have gaps between its marks, so its centre is a mean and needn't be a level. Weight in a distant band can pull a mark far out, and the centre too.", "Densities of states are of both spins, and are converged to about 5%, except beside narrow peaks and in dips. Those at the Fermi level are averaged over about 0.1 eV, so beside a steep edge they take in its tail.", "The rest of the states lies in shells that aren't named, such as most elements' outer s, or in no orbital, as between the atoms. Most metals' empty p shells aren't projected on, so their neighbours' counts and shares take in part of that weight.", "The d shell of Sc is wide enough to take in part of the neighbours' states, so its weight in the filled states and at the Fermi level can be too high.", "These states are calculated without spin–orbit coupling, which would split Sn 5p."], "caution": "The crystal's structure or ground state is in some doubt; see the notes after the results.", "structure": {"cell": {"a": 4.021, "b": 21.496, "c": 3.972}, "sites": [["Sc", "4c", 0, 0.0706, 0.25], ["Sc", "4c", 0, 0.308, 0.25], ["Sn", "4c", 0, 0.45, 0.25], ["P", "4c", 0, 0.1891, 0.25]], "relaxed_in": "r²SCAN", "starting_structure": "a guess, made by putting other elements into a known structure and scaling its cell"}, "values": {"filled_shells": {"Sc 3d": {"electrons_per_atom": 1.9, "centre_eV": -2.11, "lower_mark_eV": null, "upper_mark_eV": -0.3}, "Sn 5s": {"electrons_per_atom": 1.4, "centre_eV": -7.77, "lower_mark_eV": -9.8, "upper_mark_eV": -4.4}, "Sn 5p": {"electrons_per_atom": 3.1, "centre_eV": -2.68, "lower_mark_eV": null, "upper_mark_eV": -0.8}, "P 3p": {"electrons_per_atom": 4.1, "centre_eV": -2.79, "lower_mark_eV": -4.1, "upper_mark_eV": -1.8}}, "states_at_the_fermi_level_per_eV_per_atom": 0.38, "mean_states_per_eV_per_atom_in_ranges_from_the_fermi_level": {"−1.5 to 0 eV": 0.35, "−0.3 to 0 eV": 0.43, "0 to 0.3 eV": 0.32, "0 to 1.5 eV": 0.5}, "shares_at_the_fermi_level_percent": {"Sc 3d": 73, "Sn 5p": 20, "P 3p": 2, "the rest": 4}, "states_at_the_fermi_level_per_eV_per_atom_of_its_element": {"Sc 3d": 0.56, "Sn 5s": 0.006, "Sn 5p": 0.3, "P 3p": 0.035}}, "ground_state": {"method": "r²SCAN", "program": "our DFT code", "energy_above_hull_meV_per_atom": 77, "magnetic_order": "none"}, "notes_on_the_results": {"notes": ["Part of Sc 3d lies far down, among the s bands, which pull its lower mark down to −6.3 eV, so that isn't given as a value.", "Part of Sn 5p lies far down, among the s bands, which pull its lower mark down to −6.1 eV, so that isn't given as a value.", "Within 1.5 eV of the Fermi level the density of states, per eV and atom and averaged over about 0.1 eV, is highest (0.99) at +1.45 eV. Within 1.5 eV of the Fermi level it is lowest (0.21) at −0.75 eV.", "The remaining notes are on the crystal's structure and ground state.", "Another structure of this formula, one from Alexandria in space group R-3m, lies 46 meV per atom below the crystal."]}, "run_times": {"this_property": ["Our DFT code, r²SCAN single point with density of states (8 atoms, 9×9×9 k-mesh, 17×17×17 k-mesh for the density of states): 42 s on 16 vCPUs (Intel Xeon)."]}}